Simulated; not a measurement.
{"formula": "ScMg5In2", "space_group": "Amm2", "property": "optical response and colour of a metal", "method": {"name": "r²SCAN", "program": "dft", "known_error": "In our tests on 21 metals, its reflectance near 633 nm missed the measured one by 4 percentage points in the median, but by 19 to 28 in copper, TiN and AuAl₂, and in an earlier test by 38 in VN."}, "notes": ["The spectrum is that of independent particles, without local fields or spin–orbit coupling. The free electrons' damping isn't calculated, but taken as 0.1 eV. The transitions between bands are smeared by 0.1 eV, and their lifetimes, which would smooth peaks and dips, are left out.", "A reflectance is a flat surface's at normal incidence, and the colour is that of its mirror reflection in daylight. They and ε are means over polarisations. The film is free-standing and has that mean ε, and the sunlight is AM1.5G. The sphere is far smaller than the wavelength, and a value for a range is a mean over photon energy. The dip is the lowest clear local minimum from 390 to 750 nm, and its place is only rough.", "The lowest plasmon is taken as the first energy at which ε₁ rises through zero with an ε₂ under 2, or under 5 if that zero is sharp. The strongest peak of energy loss can lie far higher. Over 8 eV ε₁ often grazes zero, so the plasmon can be many eV wide, and another zero could have counted. Its energy hasn't been tested against measurement."], "structure": {"cell": {"a": 5.013, "b": 6.213, "c": 11.36}, "sites": [["Sc", "2a", 0, 0, 0], ["Mg", "2b", 0.5, 0, 0.3535], ["Mg", "4d", 0, 0.2464, 0.2555], ["Mg", "4e", 0.5, 0.2465, 0.1015], ["In", "2a", 0, 0, 0.512], ["In", "2b", 0.5, 0, 0.8481]], "relaxed_in": "r²SCAN", "starting_structure": "a calculated one from the Open Quantum Materials Database"}, "values": {"unscreened_plasma_energy_of_free_electrons_eV": 4.45, "least_unscreened_plasma_energy_over_polarisations_eV": 4.21, "polarisation_of_plasmon_and_onset": "none, as they are those of the mean ε", "lowest_plasmon_eV": 11.76, "interband_onset_eV": null, "reflectance_percent": {"450 nm": 66, "550 nm": 66, "633 nm": 69, "650 nm": 70}, "permittivity_at_633_nm": {"ε1": -14, "ε2": 23}, "dip_in_reflectance": {"wavelength_nm": 510, "reflectance_percent": 61}, "interband_ε2": {"0.5 eV": 103, "0.75 eV": 67, "1 eV": 45, "1.25 eV": 42, "1.5 eV": 33, "2 eV": 22, "3 eV": 14, "5 eV": 2.5}, "plasmonic_quality_−ε1/ε2_at_633_nm": 0.61, "colour_CIELAB": {"L*": 85, "a*": 4, "b*": 1, "C*": 4}, "sunlight_absorbed_by_an_opaque_piece_percent": 30, "daylight_through_a_10_nm_film_percent": 21, "width_of_hyperbolic_range_eV": 0.0, "absorption_of_a_small_sphere_in_water_um2_per_um3": {"400 to 700 nm": 13, "700 to 1350 nm": 3.5}, "mean_interband_ε2_from_800_to_2500_nm": 54}, "ground_state": {"method": "r²SCAN", "program": "dft", "energy_above_hull_meV_per_atom": 38, "magnetic_order": "none"}, "notes_on_the_results": {"notes": ["The free electrons' plasma energy is 4.45 eV (4.2 along a, 4.7 along b and 4.5 along c). With the transitions between bands, the lowest plasmon lies at 11.76 eV, where the mean ε₁ rises through zero and ε₂, with the free electrons' part, is 0.12.", "The mean ε₂ of the transitions between bands is already over 1 at 0.3 eV, the lowest energy that is looked at, so no onset is given. A clear window, in which it stays under 1 just above the plasmon, is looked for only where the plasmon lies under 5 eV.", "At 633 nm, depending on the polarisation, it reflects 71% along a, 69% along b and 67% along c, a contrast of 4 points.", "The absorption of a small sphere of it in water has no strong, clear peak between 0.5 and 5 eV, but rises to 98 μm² per μm³ by 5 eV. The sphere's plasmon needs ε₁ near −3.5 and a small ε₂."]}, "run_times": {"this_property": ["r²SCAN single point with independent-particle optics (8 atoms, 360 k-points, 180-point k-mesh for the optics, 103 bands, k·p interpolation between the k-points): 71 s on 4 vCPUs (AMD EPYC)."]}}